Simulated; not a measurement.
{"formula": "Sr4SbS2", "space_group": "Cmcm", "property": "electric field gradients and quadrupole couplings", "method": {"name": "r²SCAN+rVV10", "program": "dft", "known_error": "In our tests on 74 crystals, none a known magnet or with a U, 83 quadrupole couplings lay typically 10% from the measured ones, but small ones can be far off, and in four salts with nearly degenerate d orbitals Fe's Mössbauer splittings were mostly 1.6 to 3 times too large."}, "notes": ["The gradients are for atoms at rest. Vzz is the tensor's principal value of largest size. A coupling is the size of eQVzz/h, for the isotope's tabulated quadrupole moment Q (Stone, IAEA, INDC(NDS)-0833, 2021). A site's number counts its element's sites in the structure's order.", "Spin–orbit coupling is left out, which can move the gradients at and beside Sb. In our tests it moved some heavy elements' by next to nothing, and Bi's in Bi₂Se₃ by over half.", "The gradients are those of the magnetic state, whose order, uneven filling of the orbitals or slight distortion can give a site a gradient or an asymmetry that the structure's symmetry forbids. Where it makes a site's atoms differ, the largest is given. An NQR line leaves out the hyperfine field of that order, which would split it.", "The remaining notes are on the crystal's structure and ground state.", "r²SCAN+rVV10 can choose the wrong magnetic order, or give one to a crystal that really has none."], "caution": "Some of these results are doubtful; see the notes after them.", "values": {"sites": {"Sr1": {"Vzz_1e21_V_per_m2": 7.26, "asymmetry": 0.39, "isotope": "87Sr", "quadrupole_coupling_size_MHz": 53.5, "highest_NQR_line_MHz": 8.81}, "Sr2": {"Vzz_1e21_V_per_m2": 1.14, "asymmetry": 0.59, "isotope": "87Sr", "quadrupole_coupling_size_MHz": 8.39, "highest_NQR_line_MHz": 1.36}, "Sr3": {"Vzz_1e21_V_per_m2": -1.35, "asymmetry": 0.84, "isotope": "87Sr", "quadrupole_coupling_size_MHz": 9.98, "highest_NQR_line_MHz": 1.56}, "Sb": {"Vzz_1e21_V_per_m2": -15.3, "asymmetry": 0.57, "Vzz_axis": "along a", "isotope": "121Sb", "quadrupole_coupling_size_MHz": 200, "highest_NQR_line_MHz": 56.9}, "S": {"Vzz_1e21_V_per_m2": 1.26, "asymmetry": 0.38, "isotope": "33S", "quadrupole_coupling_size_MHz": 2.11, "highest_NQR_line_MHz": 1.08}}}, "structure": {"cell": {"a": 4.446, "b": 14.096, "c": 14.455}, "sites": [["Sr", "4a", 0, 0, 0], ["Sr", "4c", 0, 0.4402, 0.25], ["Sr", "8f", 0, 0.2679, 0.621], ["Sb", "4c", 0, 0.1124, 0.25], ["S", "8f", 0, 0.3671, 0.0558]], "relaxed_in": "r²SCAN+rVV10", "starting_structure": "a calculated one from the Alexandria database"}, "ground_state": {"method": "r²SCAN+rVV10", "program": "dft", "energy_above_hull_meV_per_atom": 68, "magnetic_order": "antiferromagnetic"}, "notes_on_the_results": {"notes": ["By Löwdin's projections, Sb's p orbital along the axis of Vzz holds 1.39 electrons, and the two across it 1.32 each on average. These counts move charge from anions to cations, so they compare only between sites with like neighbours, and to about 0.03 electron. In our tests an imbalance of under 0.2 electron followed the gradient poorly.", "Where the asymmetry is near 1, Vzz's sign and axis say little.", "The remaining notes are on the crystal's structure and ground state.", "In r²SCAN+rVV10, a gap as narrow as this crystal's is often half the real one, or less."]}, "run_times": {"this_property": ["r²SCAN+rVV10 single point with electric field gradients (28 atoms, 96 k-points, spin-polarised): 93 s on 16 vCPUs (AMD EPYC).", "r²SCAN+rVV10 single point (28 atoms, 96 k-points, spin-polarised): 2.2 min on 16 vCPUs (AMD EPYC).", "Together these used 60 vCPU-minutes."]}}